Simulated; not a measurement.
{"formula": "VNiPt2", "space_group": "I4/mmm", "property": "altermagnetism and spin splitting", "method": {"name": "r²SCAN", "program": "dft", "known_error": "Its classing of a given order agreed with a second analysis for all 137 antiferromagnets in our tests, so it is as sure as the calculated order and structure."}, "notes": ["The values leave out spin–orbit coupling.", "The remaining notes are on the crystal's structure and ground state.", "r²SCAN can give a metal moments that are too large, or that the real one lacks, and can choose the wrong order."], "values": {"is_altermagnet": false, "largest_spin_moment_within_a_sphere_μB": 1.04}, "structure": {"cell": {"a": 3.806, "c": 7.453}, "sites": [["V", "2a", 0, 0, 0], ["Ni", "2b", 0, 0, 0.5], ["Pt", "4d", 0, 0.5, 0.25]], "relaxed_in": "r²SCAN", "starting_structure": "a calculated one from the Open Quantum Materials Database"}, "ground_state": {"method": "r²SCAN", "program": "dft", "energy_above_hull_meV_per_atom": 0, "magnetic_order": "antiferromagnetic"}, "notes_on_the_results": {"notes": ["In the calculated order, spins are opposed in all of the V–V pairs at 3.81 Å and in half at 4.60 Å. The real crystal's pattern can be another.", "It isn't an altermagnet, since a translation takes one spin's atoms to the other's, which makes the two spins' bands the same at every k-point. None of the orders that were searched is one."]}}